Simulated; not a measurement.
{"material": "anatase TiO₂ with 2 Bi for Ti and 1 O vacancy in 12 formula units, in the lowest arrangement found, stress-free", "wanted": "its permittivity, soft modes and gap, as a capacitor's dielectric", "series": ["anatase TiO₂ with 2 M for Ti and 1 O vacancy in 12 formula units, in the lowest arrangement found, stress-free: M changes", "anatase TiO₂ with n times 2 Bi for Ti and 1 O vacancy, in the lowest arrangement found, stress-free: the share changes"], "method": "Plane-wave PAW DFT in VASP 6.6.1 (a patched build, r10), at 0 K and without spin, in a neutral periodic cell, Ti₁₀Bi₂O₂₃. It has a cutoff of 600 eV, mostly the GW potentials, a correction for Pulay stress, and 16 k-points, moved a quarter of a step off Γ. The learned potential PET-MAD relaxed all 76 distinct arrangements of the added and missing atoms. It then searched for distortions from 222 shaken starts, and PBEsol relaxed its lowest 3 minima and went on from the lowest. The arrangements had two searches, of which the second and longer favoured symmetric ones, and replaced the first only if PBEsol put it 3 meV per formula unit lower. Each functional relaxed the atoms and the lattice itself, and went on downhill wherever a vibration at Γ was unstable, alone or with a strain, whose stiffness was taken from the learned potential. So only distortions with this cell's period were tried. Force constants are by central differences: along all 102 directions in PBEsol, and along the soft and polar ones (26 in r²SCAN+rVV10 and 29 in the LDA) in the others, with PBEsol's between the rest. Optical permittivities and Born charges are by perturbation theory, which VASP doesn't have for meta-GGAs. So each permittivity that is labelled r²SCAN+rVV10 has that functional's structure and forces, but PBEsol's optical part and Born charges on that structure. For fields of 1 MV/cm, the atoms are relaxed at fixed strain under the field's forces on their zero-field Born charges, with the symmetry that the field leaves. Gaps are on a finer mesh through Γ. A hybrid's is for the r²SCAN+rVV10 structure, as PBEsol's gap there plus the hybrid's change from it on a coarse mesh. The dielectric-dependent hybrid is PBE0 with its share of exact exchange set to 1 over PBEsol's mean optical permittivity there.", "definitions": "Permittivities are relative and at fixed strain, for one domain with classical ions at 0 K, and have no part from moving walls, hopping defects or carriers. a, b and c are the conventional axes of the ideal anatase structure, as this cell deforms them. Where it shears them, values along a, b and c are along the three perpendicular directions that lie nearest to them. A mean is a third of the trace. A numerical range is for every force constant being 0.1 eV/Å² stiffer or softer, and a permittivity is given as over a value where a direction that carries a dipole is too flat to resolve. The permittivity between two fields is the change in electric displacement over the change in field, each applied to the relaxed cell. An axis's soft mode is the lowest transverse vibration that gives at least a tenth of the ions' permittivity along it, or else the one that gives most. Where several give about a tenth, a slight change in the forces can change which that is. A negative frequency is an imaginary one. A polar distortion is one that allows a polarisation which the ions on their ideal sites wouldn't, and may be only a dopant's off-centring. Shifts are from the nearest ideal sites, less the anions' mean shift. Their polarisation has no part from the electrons, and includes that of the atoms that move around a dopant or vacancy, which isn't ferroelectricity. Space groups hold within 0.012 Å, and coordinations are Hoppe's effective ones. A cell's framework is the bonds of the cations on Ti's sites, up to 1.3 times each one's mean length. The cell counts as its phase while it keeps most of the ideal framework's bonds, gains few others, and keeps roughly its shape, so it may be tilted, distorted, or rebuilt around a dopant.", "known_errors": ["Against measurements, where the first method is judged by marks that were set beforehand. In these checks alone, a cell with any polar distortion counts as having a 1/ε of 0, since none of the measured crystals is ferroelectric.", "1/ε of rutile, anatase, SnO₂ and GeO₂ at room temperature, in r²SCAN+rVV10, PBEsol and the LDA: 7 values are off by a mean 27%, 31% and 21%, or with signs −23%, −31% and −19% (mark 20%). That misses.", "1/ε of rutile, titanates and BaZrO₃ under 50 K, in r²SCAN+rVV10, PBEsol and the LDA: 6 values are off by a mean 32%, 49% and 31%, or with signs −27%, −49% and −2.7% (mark 20%). That misses.", "1/ε between undoped oxides or their axes, in r²SCAN+rVV10, PBEsol and the LDA: 20 changes are off by 23%, 24% and 26% of their mean size (mark 50%); the sign is right in 20, 20 and 20 of 20 (mark 80%). That passes. Scored again afterwards, with each polar cell's own permittivity: 20 changes are off by 24%, 26% and 26% of their mean size; the sign is right in 20, 19 and 20 of 20.", "1/ε with doping or alloying, in rutile, perovskites and MgO, where Al in rutile has only a sign, in r²SCAN+rVV10, PBEsol and the LDA: 7 changes are off by 132%, 122% and 136% of their mean size (mark 50%); the sign is right in 8, 5 and 7 of 10 (mark 80%). That misses. Scored again afterwards, with each polar cell's own permittivity: 7 changes are off by 62%, 72% and 63% of their mean size; the sign is right in 8, 6 and 7 of 10.", "SrTiO₃'s permittivity between ±1 MV/cm at room temperature, from a fit that is probably extrapolated, and which of two directions in rutile a field lowers more, in r²SCAN+rVV10, PBEsol and the LDA: 1 value is off by 39%, 54% and 17%, or with signs 39%, 54% and 17% (mark 30%); the sign is right in 1, 1 and 1 of 1 (mark 100%). That misses.", "Undoped oxides' soft modes at room temperature, in r²SCAN+rVV10, PBEsol and the LDA: 11 values are off by a mean 17%, 27% and 15%, or with signs −14%, −27% and −9% (mark 15%). That misses.", "Undoped oxides' lattice constants at room temperature, in r²SCAN+rVV10, PBEsol and the LDA: 12 values are off by a mean 0.2%, 0.3% and 1.2%, or with signs −0.2%, −0.3% and −1.2% (mark 0.5%). That passes.", "Undoped oxides' optical permittivity, which for the first method is PBEsol's on its structure, in r²SCAN+rVV10, PBEsol and the LDA: 7 values are off by a mean 15%, 16% and 15%, or with signs 15%, 16% and 15% (mark 10%). That misses.", "Undoped oxides' gaps, mostly optical ones, in HSE06, the dielectric-dependent hybrid, r²SCAN+rVV10, PBEsol and the LDA: 18 values are off by a mean 8%, 6%, 29%, 42% and 40%, or with signs −2.6%, 3.0%, −29%, −42% and −40% (mark 10%); 11 changes are off by 38%, 20%, 38%, 48% and 43% of their mean size (mark 50%); the sign is right in 10, 11, 10, 9 and 10 of 11 (mark 80%). That passes.", "A ferroelectric cell's permittivity is that of one frozen domain. So a dopant or strain that makes it more polar can lower it here, and yet raise it at room temperature, by bringing the Curie point nearer. No such permittivity has a check against measurements.", "A finer k-mesh moved a soft mode's force constant by up to 0.1 eV/Å² in rutile, anatase and SrTiO₃, which is about 3% of a permittivity of 100, and 30% of one of 1,000. Equivalent axes can differ by as much. Four cases were repeated whole on finer meshes, which moved their gaps by under 1%.", "In the first 63 repeats in Quantum ESPRESSO, with other potentials, PBEsol's 1/ε differed by a median 3%. Soft crystals differed more: KTaO₃'s permittivity was about 330 here and 2,500 there, and BaO's 109 and 75.", "A doped cell is one arrangement, and not an average over them. So the arrangement, and the cell's shape, can decide the sign of a change, and of a trend with the share.", "The learned potential slightly favours polar forms. Of the first 135 cells that were searched again from another seed, two ended lower, by 1 and 4 meV per formula unit. "], "doubts": ["Some of these results are doubtful; see the notes after them."], "static_permittivity_along_a_b_c": {"r²SCAN+rVV10": [29.2, 28.6, 25.2], "PBEsol": [29.7, 29.6, 25.5], "LDA": [29.6, 27.5, 24.6]}, "mean_static_permittivity": {"r²SCAN+rVV10": 27.7, "PBEsol": 28.3, "LDA": 27.2}, "principal_static_permittivities": {"r²SCAN+rVV10": [21.1, 29.0, 32.9], "PBEsol": [21.8, 29.5, 33.5], "LDA": [20.7, 29.6, 31.4]}, "optical_permittivity_along_a_b_c": {"PBEsol on the r²SCAN+rVV10 structure": [6.26, 6.12, 5.85], "PBEsol": [6.21, 6.1, 5.83], "LDA": [6.35, 6.26, 5.93]}, "along a (the most polarisable axis in PBEsol)": {"static_permittivity's_numerical_range": {"r²SCAN+rVV10": [28.7, 29.8], "PBEsol": [29.2, 30.3], "LDA": [29.0, 30.3]}, "permittivity_between_fields_of_±1_MV_per_cm": {"r²SCAN+rVV10": 29.2, "PBEsol": 29.7, "LDA": 29.7}, "polarisation_gained_in_each_field_uC_per_cm2": {"r²SCAN+rVV10": [2.54, 2.46], "PBEsol": [2.57, 2.52], "LDA": [2.61, 2.48]}, "energy_stored_in_each_field_J_per_cm3": {"r²SCAN+rVV10": [1.28, 1.22], "PBEsol": [1.29, 1.25], "LDA": [1.31, 1.23]}}, "soft_mode_along_a_b_c_per_cm": {"r²SCAN+rVV10": [295, 269, 272], "PBEsol": [286, 256, 291], "LDA": [473, 276, 322]}, "its_share_of_the_ions'_permittivity": {"r²SCAN+rVV10": [0.1, 0.12, 0.1], "PBEsol": [0.12, 0.09, 0.11], "LDA": [0.16, 0.13, 0.1]}, "the_cell's_lowest_and_highest_optical_vibration_per_cm": {"PBEsol": [61, 859]}, "gap_eV": {"r²SCAN+rVV10": 2.68, "PBEsol": 2.39, "LDA": 2.27, "HSE06": 3.66, "dielectric-dependent hybrid": 3.71}, "dielectric-dependent_hybrid's_share_of_exact_exchange": 0.165, "space_group": {"r²SCAN+rVV10": "P1, whose arrangement is itself polar", "PBEsol": "P1, whose arrangement is itself polar", "LDA": "P1, whose arrangement is itself polar"}, "a_b_c_A": {"r²SCAN+rVV10": [3.656, 3.54, 11.28], "PBEsol": [3.667, 3.539, 11.277], "LDA": [3.621, 3.498, 11.198]}, "angles_deg": {"r²SCAN+rVV10": [85.1, 90.0, 90.0], "PBEsol": [85.5, 90.2, 89.8], "LDA": [84.7, 90.1, 90.0]}, "volume_per_formula_unit_A3": {"r²SCAN+rVV10": 36.36, "PBEsol": 36.47, "LDA": 35.31}, "mean_polar_shift_of_Ti_along_a_b_c_A": {"r²SCAN+rVV10": [-0.016, -0.035, 0.003], "PBEsol": [-0.017, -0.037, 0.003], "LDA": [-0.012, -0.039, 0.004]}, "polarisation_of_the_ions'_shifts_by_formal_charges_uC_per_cm2": {"r²SCAN+rVV10": 12.7, "PBEsol": 12.6, "LDA": 13.9}, "what_explains_them_in_r²SCAN+rVV10": {"by_element": {"Bi": {"mean_bond_A": 2.266, "shortest_bond_A": 2.108, "coordination": 5.0, "largest_shift_A": 0.49, "mean_PBEsol_born_charge_along_a_b_c_e": [4.53, 4.34, 4.95]}, "Ti": {"mean_bond_A": 1.913, "shortest_bond_A": 1.733, "coordination": 5.1, "largest_shift_A": 0.88, "mean_PBEsol_born_charge_along_a_b_c_e": [5.86, 5.66, 5.18]}, "O": {"largest_shift_A": 1.09, "mean_PBEsol_born_charge_along_a_b_c_e": [-2.94, -2.84, -2.68]}}, "framework's_bonds": {"ideal": 69, "lost": 3, "new": 2}, "cations_on_the_sites_beside_each_anion_vacancy": ["Bi Ti Ti"], "valence_edge": {"over_the_mean_potential_at_the_oxygen_cores_eV": 122.84, "elements'_shares": {"O": 0.7, "Bi": 0.21, "Ti": 0.09}}, "conduction_edge": {"over_the_mean_potential_at_the_oxygen_cores_eV": 125.53, "elements'_shares": {"Ti": 0.94, "O": 0.05}}}, "changes": {"from": "anatase TiO₂, stress-free", "1000 over the mean static permittivity": {"r²SCAN+rVV10": 15.1, "PBEsol": 16.0, "LDA": 14.3, "methods_agree_on_the_sign": "yes"}, "the permittivity between fields of ±1 MV/cm along the most polarisable axis": {"r²SCAN+rVV10": -28.1, "PBEsol": -32.9, "LDA": -23.4, "methods_agree_on_the_sign": "yes"}, "the gap, in eV": {"r²SCAN+rVV10": 0.13, "PBEsol": 0.25, "LDA": 0.16, "HSE06": -0.03, "dielectric-dependent hybrid": 0.21, "methods_agree_on_the_sign": "no"}}, "r²SCAN+rVV10_structure": {"cell_A": [[7.312, -0.005, -0.013], [1.842, 5.528, 5.879], [1.837, -5.08, 5.386]], "fractional_positions": {"Bi": "0.0085 0.2910 0.6581; 0.8559 0.7347 0.8110", "Ti": "0.0063 0.0001 0.9968; 0.9871 0.6701 0.3637; 0.5330 0.3165 0.5485; 0.3887 0.0562 0.3737; 0.4747 0.0587 0.9487; 0.4900 0.6940 0.3529; 0.3515 0.4386 0.1702; 0.3887 0.7130 0.7702; 0.8913 0.0524 0.3881; 0.8503 0.4138 0.1805", "O": "0.1195 0.0731 0.4492; 0.0802 0.4603 0.2265; 0.4077 0.5402 0.9549; 0.2990 0.2912 0.4938; 0.5258 0.2245 0.7715; 0.6154 0.0965 0.4276; 0.4111 0.2043 0.1452; 0.4167 0.8486 0.5279; 0.2619 0.6442 0.3143; 0.2334 0.0819 0.9092; 0.4739 0.5488 0.5921; 0.5713 0.4400 0.2689; 0.1375 0.8028 0.8465; 0.4661 0.8982 0.1944; 0.8782 0.4587 0.9494; 0.8128 0.2898 0.4755; 0.7894 0.0088 0.9147; 0.9120 0.1797 0.1555; 0.8869 0.8487 0.5321; 0.7639 0.6492 0.2809; 0.9541 0.5476 0.5862; 0.5364 0.8375 0.8370; 0.9916 0.8776 0.2090"}}, "notes_on_the_results": {"doubts": ["The anatase cell is partly rebuilt, since its framework has 2 bonds that the ideal phase lacks."]}, "run_times": ["a search with the learned potential PET-MAD (35 atoms): 436 s on 16 vCPUs (AMD EPYC).", "a search with the learned potential PET-MAD (35 atoms): 282 s on 32 vCPUs (Intel Xeon).", "PBEsol relaxation in VASP, 4 runs (35 atoms): 559 to 1,261 s each on 32 vCPUs (AMD EPYC, Intel Xeon).", "PBEsol forces on displaced atoms in VASP, 17 runs (35 atoms): 1,251 to 3,259 s each on 32 vCPUs (AMD EPYC, Intel Xeon).", "r²SCAN+rVV10 relaxation in VASP, 2 runs (35 atoms): 967 to 1,573 s each on 32 vCPUs (AMD EPYC, Intel Xeon).", "PBEsol permittivity and Born charges by perturbation theory in VASP, 2 runs (35 atoms): 2,454 to 4,273 s each on 32 vCPUs (AMD EPYC, Intel Xeon).", "r²SCAN+rVV10 forces on displaced atoms in VASP, 17 runs (35 atoms): 749 to 1,899 s each on 32 vCPUs (AMD EPYC, Intel Xeon).", "r²SCAN+rVV10 relaxation under constant forces in VASP, 2 runs (35 atoms): 1,986 to 2,440 s each on 32 vCPUs (AMD EPYC).", "r²SCAN+rVV10 levels on a fine mesh in VASP (35 atoms): 718 s on 32 vCPUs (AMD EPYC).", "PBEsol relaxation under constant forces in VASP, 2 runs (35 atoms): 803 to 859 s each on 32 vCPUs (AMD EPYC).", "PBEsol levels on a fine mesh in VASP, 2 runs (35 atoms): 477 to 603 s each on 32 vCPUs (AMD EPYC, Intel Xeon).", "LDA relaxation in VASP (35 atoms): 862 s on 32 vCPUs (AMD EPYC).", "LDA forces on displaced atoms in VASP, 8 runs (35 atoms): 569 to 2,120 s each on 32 vCPUs (AMD EPYC, Intel Xeon).", "LDA permittivity and Born charges by perturbation theory in VASP (35 atoms): 3,111 s on 32 vCPUs (AMD EPYC).", "LDA relaxation under constant forces in VASP, 2 runs (35 atoms): 600 to 730 s each on 32 vCPUs (AMD EPYC).", "LDA levels on a fine mesh in VASP (35 atoms): 355 s on 32 vCPUs (Intel Xeon).", "HSE06 single point in VASP (35 atoms): 724 s on 32 vCPUs (Intel Xeon).", "dielectric-dependent hybrid single point in VASP (35 atoms): 969 s on 32 vCPUs (AMD EPYC)."]}